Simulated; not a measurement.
{"property": "hyperfine couplings of a paramagnetic defect, as ESR and ENDOR would see them", "host": "α-quartz SiO₂", "formula": "SiO2", "defect": "B on a site of Si next to N on a site of O", "symbol": "B_Si–N_O", "charge": -1, "spin_S": "1/2", "method": "Every coupling is calculated by DFT, and not measured, in the plane-wave PAW program VASP 6.6.1 (a patched build), with the tensors as in Szász, Hornos, Marsman and Gali (Phys. Rev. B 88, 075202). Each is under its method's name: the screened hybrid HSE06; DD-PBE0, an unscreened hybrid with a share of 1/ε∞ = 0.417 of exact exchange (with ε∞ from r²SCAN in our DFT code); the meta-GGA r²SCAN; or the GGA PBEsol. With less exact exchange a trapped carrier tends to spread further. The cell has 144 sites, on r²SCAN's lattice from our DFT code, with the Γ point alone, a cutoff of 400 eV and the PAW files B, N, O and Si_GW. The starting structure and the spin came from an earlier search over sites, shapes and spins, in r²SCAN and HSE06 in our DFT code. HSE06 relaxed it at that spin, aiming at forces under 0.05 eV/Å. Each method was then made self-consistent at that one structure and spin, from HSE06's orbitals. The contact term includes VASP's perturbative term for the core's polarisation at B, N and O, which VASP finds with a GGA's potential in every method. It leaves out the frozen core's polarisation at Si. The calculation is scalar-relativistic, with no spin–orbit coupling, and so has no g shift and no orbital term. It has no vibrations either. Nuclear spins, moments and abundances are from EasySpin's table, after Stone (IAEA INDC(NDS)-0658 and 0650).", "lab_check": "For nuclei other than transition-metal guests' own, the method passed its check against 73 measured couplings of 45 centres: HSE06's median error in a coupling's size was 7%, with 65 within 30%. DD-PBE0's was 7%, r²SCAN's 10% and PBEsol's 19%. HSE06's median error in 16 measured quadrupole couplings' sizes was 8%, and 58 of 71 centres had the point group of their source's model. Signs weren't checked, and many of the measured values were read from abstracts or from others' tables. Another 8 measured centres have no finished calculation.", "known_error": "In tests in HSE06 on a few centres, the largest coupling of the atom with the most spin changed by up to 7% in a cell twice as large (5 centres, in SiC, AlN, Si₃N₄ and HfO₂), by up to 3% with a higher cutoff and finer grids (9 centres), and by under 1% when relaxed further (10). In the first two of those tests, weaker couplings changed by up to 11% and 6%. All of those were at the Γ point. For five more centres in smaller cells of InGaZnO₄, In₂O₃ and ZnO, three of them at a mean-value point, the higher cutoff and finer grids changed none by over 4%. In narrower gaps the spin reaches further, and the errors are larger: for Se⁺ in Si, in PBEsol, 512 sites on a mesh changed the nearest Si's coupling by about 20%, and a weaker one by over a factor of two. Each PAW file was tested on a few small radicals or free ions, against all-electron X2C in PySCF in the same functional, with the coupling's operator by our own code. Each isotope below has VASP's error in a for the worst test with s-like spin, and for the worst with pure p or d spin, whose a comes from polarisation alone, where there was such a test. Those errors are percentages of the all-electron HSE06 value, and a positive one lies on the side away from zero. With p or d spin, much of r²SCAN's and PBEsol's difference from HSE06 in a is this error in the core's treatment, so b and the atoms' spins compare the functionals more fairly. The field gradients weren't tested in that way. Quadrupole couplings of B, Zn, Ga, Ge and In may be somewhat off. Searching 61 defects again, with three times the random moves, found a lower state at 7 of their 183 stable charges (4%).", "definitions": "Couplings are for H = S·A·I, with the state's whole spin S, and include the sign of the isotope's magnetic moment. The isotropic part a is the contact term. The axial part b is half of the dipolar principal value of largest size, so an axial tensor has a + 2b along its axis and a − b across it. At g = 2, 28.0 MHz splits a line by 1 mT. Vzz is the electric field gradient's principal value of largest size, and η is |Vxx − Vyy|/|Vzz|. In the methods other than HSE06, b and Vzz are from the principal values whose axes lie nearest to HSE06's. An atom's spin is the net spin, in electrons, of all the space that is nearer to it than to any other atom, so a vacancy's is shared among its neighbours. The parts by angular momentum are those within its PAW sphere, which misses much of a diffuse orbital and can take in some of a neighbour's. Places are in Å from the defect's middle. They and the axes are in the Cartesian frame of the primitive cell below. A small v is a vacancy.", "structure_in_HSE06": {"in_words": "One B lies on a 4-fold site of Si, with 3 O at 1.47 Å and 1 N at 1.53 Å. One N lies on a 2-fold site of O, with 1 B at 1.53 Å and 1 Si at 1.69 Å. Those two atoms are 1.53 Å apart.", "atoms_as_element_x_y_z_spin": ["B 0.43 0.27 -0.57 0.00", "N -0.43 -0.27 0.57 0.87", "O -0.05 1.54 -1.12 0.00", "O 1.79 0.50 -0.05 0.02", "O 0.42 -0.74 -1.64 0.03", "Si -1.98 0.01 1.18 0.02"]}, "spin_on_all_atoms_by_element": {"HSE06": {"B": 0.0, "N": 0.87, "O": 0.1, "Si": 0.03}, "DD-PBE0": {"B": 0.0, "N": 0.89, "O": 0.09, "Si": 0.02}, "r²SCAN": {"B": -0.01, "N": 0.86, "O": 0.12, "Si": 0.02}, "PBEsol": {"B": 0.0, "N": 0.82, "O": 0.16, "Si": 0.03}}, "isotopes": {"¹⁴N": {"I": "1", "γ/2π_MHz/T": 3.078, "Q_barn": 0.02044, "natural_abundance_percent": 99.632, "tests_on_radicals": {"with s-like spin": {"all_electron_a_in_HSE06_MHz": 127, "VASP's_error_percent": {"HSE06": 2, "r²SCAN": 13, "PBEsol": 5}}, "with pure p spin": {"all_electron_a_in_HSE06_MHz": 26.2, "VASP's_error_percent": {"HSE06": 6, "r²SCAN": 67, "PBEsol": 22}}, "VASP's_error_in_b_in_HSE06_percent": 3}}, "¹¹B": {"I": "3/2", "γ/2π_MHz/T": 13.663, "Q_barn": 0.04059, "natural_abundance_percent": 80.1, "tests_on_radicals": {"with s-like spin": {"all_electron_a_in_HSE06_MHz": 375, "VASP's_error_percent": {"HSE06": 1, "r²SCAN": 2, "PBEsol": 4}}, "with pure p spin": {"all_electron_a_in_HSE06_MHz": -22.0, "VASP's_error_percent": {"HSE06": 99, "r²SCAN": -81, "PBEsol": 5}}, "VASP's_error_in_b_in_HSE06_percent": 2}}, "²⁹Si": {"I": "1/2", "γ/2π_MHz/T": -8.465, "natural_abundance_percent": 4.6832, "tests_on_radicals": {"with s-like spin": {"all_electron_a_in_HSE06_MHz": -416, "VASP's_error_percent": {"HSE06": 1, "r²SCAN": -5, "PBEsol": 2}}, "with pure p spin": {"all_electron_a_in_HSE06_MHz": -145, "VASP's_error_percent": {"HSE06": 3, "r²SCAN": -15, "PBEsol": 8}}, "VASP's_error_in_b_in_HSE06_percent": -1}}, "¹⁷O": {"I": "5/2", "γ/2π_MHz/T": -5.774, "Q_barn": -0.0256, "natural_abundance_percent": 0.038, "tests_on_radicals": {"with s-like spin": {"all_electron_a_in_HSE06_MHz": -275, "VASP's_error_percent": {"HSE06": 3, "r²SCAN": 15, "PBEsol": 6}}, "with pure p spin": {"all_electron_a_in_HSE06_MHz": -58.8, "VASP's_error_percent": {"HSE06": 5, "r²SCAN": 69, "PBEsol": 19}}, "VASP's_error_in_b_in_HSE06_percent": 2}}}, "about_the_shells": "No symmetry was imposed on the runs. The approximate point group has those of the crystal's operations that keep the nearby atoms within 0.07 Å (0.2 Å in a flexible network, if its bonds match), and the main spins and their couplings within 15%, in HSE06 or on a mesh if one was run. Spins and tensors are averaged over it, since the supercell and its k-point often have less symmetry than the defect. Where they split like nuclei by more than that, the group found is too low. A shell is the nuclei of one element that lie about as far from the defect's middle and whose principal values match within about 5% of the largest, by symmetry or by chance. Its values are their mean, and its place, neighbours and axis are those of one of them. Only the defect's own atoms, those with the most spin and the most strongly coupled are given, and none that lies nearly as close to the defect's image in the next cell. The values are for one frozen structure, whose spin can be gathered on fewer atoms than ESR finds. A real centre that hops or tunnels between like distortions shows their average, and one on another of the host's sites may differ.", "approximate_point_group": "C1", "shells": [{"nucleus": "¹⁴N", "count": 1, "role": "the defect's own and the one with the most spin in HSE06", "place_Å": "-0.43 -0.27 0.57", "neighbours": "1 B at 1.53 Å and 1 Si at 1.69 Å", "spin_on_each_atom": {"HSE06": 0.874, "DD-PBE0": 0.893, "r²SCAN": 0.864, "PBEsol": 0.816}, "spin_in_its_sphere_in_HSE06": {"s": 0.02, "p": 0.545}, "isotropic_a_MHz": {"HSE06": 25.7, "DD-PBE0": 29.5, "r²SCAN": 51.1, "PBEsol": 19.1}, "core's_part_of_a_in_HSE06_MHz": -39.2, "axial_b_MHz": {"HSE06": 40.0, "DD-PBE0": 40.4, "r²SCAN": 40.0, "PBEsol": 37.1}, "principal_values_in_HSE06_MHz": [106, -14.7, -13.9], "axis_of_b_in_HSE06": "0.31 0.76 0.57", "quadrupole_coupling_eQVzz/h_MHz": {"HSE06": 5.74, "DD-PBE0": 5.81, "r²SCAN": 5.67, "PBEsol": 5.37}, "η_in_HSE06": 0.68}, {"nucleus": "¹¹B", "count": 1, "role": "the defect's own", "place_Å": "0.43 0.27 -0.57", "from_the_nearest_atom_with_the_most_spin_Å": 1.53, "neighbours": "3 O at 1.47 Å and 1 N at 1.53 Å", "spin_on_each_atom": {"HSE06": -0.004, "DD-PBE0": -0.004, "r²SCAN": -0.008, "PBEsol": -0.003}, "spin_in_its_sphere_in_HSE06": {"s": -0.005, "p": -0.013}, "isotropic_a_MHz": {"HSE06": -22.2, "DD-PBE0": -24.3, "r²SCAN": -25.8, "PBEsol": -19.1}, "core's_part_of_a_in_HSE06_MHz": 1.97, "axial_b_MHz": {"HSE06": 2.93, "DD-PBE0": 2.94, "r²SCAN": 2.68, "PBEsol": 2.77}, "principal_values_in_HSE06_MHz": [-26.3, -24.0, -16.4], "axis_of_b_in_HSE06": "-0.58 -0.31 0.76", "quadrupole_coupling_eQVzz/h_MHz": {"HSE06": -0.6, "DD-PBE0": -0.59, "r²SCAN": -0.64, "PBEsol": -0.64}, "η_in_HSE06": 0.31}, {"nucleus": "²⁹Si", "count": 1, "place_Å": "-1.98 0.01 1.18", "from_the_nearest_atom_with_the_most_spin_Å": 1.69, "neighbours": "3 O at 1.63 Å and 1 N at 1.69 Å", "spin_on_each_atom": {"HSE06": 0.023, "DD-PBE0": 0.022, "r²SCAN": 0.019, "PBEsol": 0.025}, "spin_in_its_sphere_in_HSE06": {"s": -0.005, "p": -0.002, "d": 0.013}, "isotropic_a_MHz": {"HSE06": 45.4, "DD-PBE0": 49.7, "r²SCAN": 47.3, "PBEsol": 40.5}, "axial_b_MHz": {"HSE06": -2.12, "DD-PBE0": -2.13, "r²SCAN": -2.11, "PBEsol": -2.17}, "principal_values_in_HSE06_MHz": [48.9, 46.1, 41.2], "axis_of_b_in_HSE06": "0.48 0.73 0.49"}, {"nucleus": "¹⁷O", "count": 1, "place_Å": "0.42 -0.74 -1.64", "from_the_nearest_atom_with_the_most_spin_Å": 2.42, "neighbours": "1 B at 1.47 Å and 1 Si at 1.58 Å", "spin_on_each_atom": {"HSE06": 0.034, "DD-PBE0": 0.029, "r²SCAN": 0.04, "PBEsol": 0.053}, "spin_in_its_sphere_in_HSE06": {"s": 0.003, "p": 0.028}, "isotropic_a_MHz": {"HSE06": -22.8, "DD-PBE0": -23.7, "r²SCAN": -24.4, "PBEsol": -20.3}, "core's_part_of_a_in_HSE06_MHz": 4.42, "axial_b_MHz": {"HSE06": -6.04, "DD-PBE0": -5.15, "r²SCAN": -7.11, "PBEsol": -8.74}, "principal_values_in_HSE06_MHz": [-34.9, -16.9, -16.7], "axis_of_b_in_HSE06": "-0.52 -0.17 0.84", "quadrupole_coupling_eQVzz/h_MHz": {"HSE06": -6.13, "DD-PBE0": -6.25, "r²SCAN": -5.8, "PBEsol": -5.69}, "η_in_HSE06": 0.13}, {"nucleus": "¹⁷O", "count": 1, "place_Å": "-1.93 1.14 2.36", "from_the_nearest_atom_with_the_most_spin_Å": 2.73, "neighbours": "2 Si at 1.60 to 1.63 Å", "spin_on_each_atom": {"HSE06": 0.027, "DD-PBE0": 0.024, "r²SCAN": 0.031, "PBEsol": 0.035}, "spin_in_its_sphere_in_HSE06": {"s": 0.001, "p": 0.022}, "isotropic_a_MHz": {"HSE06": -5.31, "DD-PBE0": -6.31, "r²SCAN": -6.46, "PBEsol": -3.42}, "core's_part_of_a_in_HSE06_MHz": 3.88, "axial_b_MHz": {"HSE06": -5.07, "DD-PBE0": -4.61, "r²SCAN": -5.79, "PBEsol": -6.16}, "principal_values_in_HSE06_MHz": [-15.5, -0.31, -0.16], "axis_of_b_in_HSE06": "0.78 -0.32 -0.54", "quadrupole_coupling_eQVzz/h_MHz": {"HSE06": -5.33, "DD-PBE0": -5.44, "r²SCAN": -5.05, "PBEsol": -5.0}, "η_in_HSE06": 0.27}, {"nucleus": "¹⁷O", "count": 1, "place_Å": "1.79 0.50 -0.05", "from_the_nearest_atom_with_the_most_spin_Å": 2.43, "neighbours": "1 B at 1.47 Å and 1 Si at 1.58 Å", "spin_on_each_atom": {"HSE06": 0.021, "DD-PBE0": 0.017, "r²SCAN": 0.025, "PBEsol": 0.034}, "spin_in_its_sphere_in_HSE06": {"s": 0.001, "p": 0.019}, "isotropic_a_MHz": {"HSE06": -3.71, "DD-PBE0": -4.62, "r²SCAN": -3.95, "PBEsol": -1.72}, "core's_part_of_a_in_HSE06_MHz": 3.14, "axial_b_MHz": {"HSE06": -4.2, "DD-PBE0": -3.58, "r²SCAN": -4.98, "PBEsol": -5.99}, "principal_values_in_HSE06_MHz": [-12.1, 0.72, 0.25], "axis_of_b_in_HSE06": "0.82 -0.08 -0.57", "quadrupole_coupling_eQVzz/h_MHz": {"HSE06": -5.99, "DD-PBE0": -6.1, "r²SCAN": -5.69, "PBEsol": -5.61}, "η_in_HSE06": 0.2}, {"nucleus": "¹⁷O", "count": 1, "place_Å": "-2.58 -1.34 1.86", "from_the_nearest_atom_with_the_most_spin_Å": 2.73, "neighbours": "2 Si at 1.60 to 1.63 Å", "spin_on_each_atom": {"HSE06": 0.005, "DD-PBE0": 0.004, "r²SCAN": 0.005, "PBEsol": 0.007}, "spin_in_its_sphere_in_HSE06": {"p": 0.003}, "isotropic_a_MHz": {"HSE06": -3.83, "DD-PBE0": -3.41, "r²SCAN": -4.2, "PBEsol": -4.38}, "core's_part_of_a_in_HSE06_MHz": 0.52, "axial_b_MHz": {"HSE06": -1.08, "DD-PBE0": -0.99, "r²SCAN": -1.24, "PBEsol": -1.29}, "principal_values_in_HSE06_MHz": [-5.98, -2.98, -2.51], "axis_of_b_in_HSE06": "-0.57 0.13 0.81", "quadrupole_coupling_eQVzz/h_MHz": {"HSE06": -5.52, "DD-PBE0": -5.62, "r²SCAN": -5.27, "PBEsol": -5.22}, "η_in_HSE06": 0.22}, {"nucleus": "²⁹Si", "count": 1, "place_Å": "1.34 -1.86 -2.28", "from_the_nearest_atom_with_the_most_spin_Å": 3.71, "neighbours": "4 O at 1.58 to 1.63 Å", "spin_on_each_atom": {"HSE06": 0.002, "DD-PBE0": 0.001, "r²SCAN": 0.002, "PBEsol": 0.003}, "spin_in_its_sphere_in_HSE06": {"p": 0.001, "d": 0.001}, "isotropic_a_MHz": {"HSE06": -2.51, "DD-PBE0": -2.31, "r²SCAN": -2.31, "PBEsol": -2.19}, "axial_b_MHz": {"HSE06": -0.54, "DD-PBE0": -0.49, "r²SCAN": -0.57, "PBEsol": -0.64}, "principal_values_in_HSE06_MHz": [-3.58, -2.17, -1.77], "axis_of_b_in_HSE06": "-0.47 0.85 0.23"}], "agreement_between_methods": {"about": "Each is against HSE06. The overlap is 1 − Σ|s − s′|/Σ(|s| + |s′|) over all atoms, and is 1 where their spins are the same. The counts and the mean are over the shells above that have a principal value of 5 MHz or more in HSE06, and the mean is of the changes' sizes, in the principal value whose axis lies nearest to that of HSE06's largest.", "DD-PBE0": {"overlap_of_the_atoms'_spins": 0.98, "shells_with_the_same_sign_of_a": "7 of 7", "same_strongest_shell": true, "mean_change_in_the_largest_principal_value_percent": 5}, "r²SCAN": {"overlap_of_the_atoms'_spins": 0.98, "shells_with_the_same_sign_of_a": "7 of 7", "same_strongest_shell": true, "mean_change_in_the_largest_principal_value_percent": 13}, "PBEsol": {"overlap_of_the_atoms'_spins": 0.94, "shells_with_the_same_sign_of_a": "7 of 7", "same_strongest_shell": true, "mean_change_in_the_largest_principal_value_percent": 10}}, "host_crystal": {"space_group": "P3_221", "primitive_cell_Å": ["4.9192 0.0000 0.0000", "-2.4596 4.2602 0.0000", "0.0000 0.0000 5.4160"], "supercell_matrix": [[-2, 1, 0], [-2, -3, 0], [2, 1, 2]], "nearest_image_Å": 13}, "run_times": ["a rough start in PBEsol or PBEsol+U, an HSE06 relaxation, and the couplings in HSE06 and then in the three other methods, in VASP (144 atoms): 4,652 s on 16 vCPUs (AMD EPYC)."]}